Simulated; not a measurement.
{"formula": "Sr3Ag4In2", "space_group": "C2/m", "property": "relaxed structure and formation energy", "method": {"name": "r²SCAN", "program": "dft", "known_error": "On alloys and other crystals with few anions or none in our tests, it missed measured formation enthalpies by 0.05 eV per atom and volumes by 1.5% on average. Its competing phases and elements may have used any of our builds. Put on one zero, their energies agreed within 0.13 meV per atom in nine of ten, but about one magnetic run in fifty ended in another state."}, "notes": ["A learned potential took the relaxation's first steps, and DFT finished it. No distortion of lower symmetry was looked for, except any that an order of spins or orbitals brings, so the crystal may be unstable against one.", "The hull is built from a list of measured and predicted phases of these elements, in the same method. Most of those were relaxed by a learned potential and then loosely by DFT, which in a few left the potential's cell as it was.", "In our tests the cohesive energies of 22 transition metals missed by 0.4 eV per atom on average, and a compound carries its elements' errors in proportion.", "The states at the Fermi level are averaged over about 0.1 eV.", "A label such as Sr1 counts that element's sites, in the structure's order.", "The formation energy is relative to fcc Sr (ferromagnetic in r²SCAN, unlike the real metal; the moments lower that metal by about 8 meV per Sr atom), fcc Ag and tetragonal In.", "Our list of phases has no other structure of this formula, so none was compared."], "structure": {"cell": {"a": 11.729, "b": 4.879, "c": 9.36, "beta": 112.02}, "sites": [["Sr", "2a", 0, 0, 0], ["Sr", "4i", 0.3619, 0, 0.3066], ["Ag", "4i", 0.0914, 0, 0.4242], ["Ag", "4i", 0.2727, 0, 0.9337], ["In", "4i", 0.3399, 0, 0.671]], "relaxed_in": "r²SCAN", "before_relaxation": {"source": "a calculated one from the Alexandria database", "space_group": "C2/m", "cell": {"a": 11.782, "b": 4.943, "c": 9.42, "beta": 112.08}, "sites": [["Sr", "2a", 0, 0, 0], ["Sr", "4i", 0.3593, 0, 0.3082], ["Ag", "4i", 0.089, 0, 0.4217], ["Ag", "4i", 0.2735, 0, 0.9348], ["In", "4i", 0.3431, 0, 0.6747]]}}, "values": {"formation_energy_eV_per_atom": -0.354, "energy_above_hull_meV_per_atom": 48, "cohesive_energy_eV_per_atom": 2.76, "band_gap_eV": 0.0, "states_at_fermi_level_per_eV_per_atom": 0.61, "unenhanced_sommerfeld_coefficient_mJ_per_K2_per_mol_of_atoms": 1.44, "density_g_per_cm3": 6.18, "volume_Å3_per_atom": 27.59, "magnetic_order": "none", "dimensions_of_bonding": 3, "is_polar": false, "nearest_neighbours_Å": {"Ag–In": 2.82, "Sr–Ag": 3.25}, "neighbours": {"Sr1": "8 Ag (2 at 3.48, 4 at 3.49 and 2 at 3.70 Å) and 4 In at 3.82 Å", "Sr2": "8 Ag at 3.25 to 3.73 Å, 4 In (1 at 3.42, 2 at 3.46 and 1 at 3.52 Å) and 1 Sr at 3.85 Å", "Ag1": "3 In (2 at 2.82 and 1 at 2.96 Å), 1 Ag at 2.98 Å and 6 Sr at 3.40 to 3.73 Å", "Ag2": "1 In at 2.85 Å, 2 Ag at 2.88 Å and 6 Sr at 3.25 to 3.49 Å", "In": "4 Ag (2 at 2.82, 1 at 2.85 and 1 at 2.96 Å) and 6 Sr at 3.42 to 3.82 Å"}, "shortest_distances_of_other_pairs_Å": {"In–In": 3.95}, "lowest_mixture_of_other_formulas": [{"formula": "SrAgIn", "space_group": "Imm2", "share_of_atoms": 0.667, "formation_energy_eV_per_atom": -0.459, "structure_is_from": "OQMD"}, {"formula": "SrAg2", "space_group": "Imma", "share_of_atoms": 0.333, "formation_energy_eV_per_atom": -0.287, "structure_is_from": "the Materials Project"}], "energy_above_that_mixture_meV_per_atom": 48}, "notes_on_the_results": {"notes": ["No lower state came from starting with parallel spins."]}, "run_times": {"relaxation_and_ground_state": ["The learned potential PET-MAD, first guess at the structure, which DFT may not use (9 atoms): 13 s on 4 vCPUs (AMD EPYC).", "r²SCAN single point, 4 runs (9 atoms): from 13 s (120 k-points, light settings) to 26 s (50 k-points, spin-polarised) on 4 vCPUs (AMD EPYC), summing to 88 s.", "r²SCAN single point (9 atoms, 400 k-points): 13 s on 16 vCPUs (AMD EPYC).", "r²SCAN relaxation, 2 runs (9 atoms): 16 s (192 k-points, 5 steps) and 22 s (400 k-points, 4 steps) on 16 vCPUs (AMD EPYC).", "r²SCAN single point with band energies (9 atoms, 192 k-points, bands at 254 k-points): 19 s on 16 vCPUs (AMD EPYC).", "Together these used 25 vCPU-minutes."]}}